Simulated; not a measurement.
{"formula": "Sr6N3ClF2", "space_group": "P-3m1", "property": "relaxed structure and formation energy", "method": {"name": "r²SCAN", "program": "dft", "known_error": "On compounds other than oxides and halides in our tests, it missed measured formation enthalpies by 0.06 eV per atom and volumes by 1.6% on average. Its competing phases and elements may have used any of our builds. Put on one zero, their energies agreed within 0.13 meV per atom in nine of ten, but about one magnetic run in fifty ended in another state."}, "notes": ["A learned potential took the relaxation's first steps, and DFT finished it. No distortion of lower symmetry was looked for, except any that an order of spins or orbitals brings, so the crystal may be unstable against one.", "The hull is built from a list of measured and predicted phases of these elements, in the same method. Most of those were relaxed by a learned potential and then loosely by DFT, which in a few left the potential's cell as it was.", "A label such as Sr1 counts that element's sites, in the structure's order.", "Our list of phases has no other structure of this formula, so none was compared.", "The gap in r²SCAN is typically 20 to 30% too narrow, by our tests."], "structure": {"cell": {"a": 3.812, "c": 19.246}, "sites": [["Sr", "2c", 0, 0, 0.2445], ["Sr", "2d", "1/3", "2/3", 0.0705], ["Sr", "2d", "1/3", "2/3", 0.6144], ["N", "1a", 0, 0, 0], ["N", "2d", "1/3", "2/3", 0.3152], ["Cl", "1b", 0, 0, 0.5], ["F", "2d", "1/3", "2/3", 0.8424]], "relaxed_in": "r²SCAN", "before_relaxation": {"source": "a calculated one, made by putting other elements into a structure from the Materials Project or the Crystallography Open Database and relaxing it with the learned potential PET-OMat", "space_group": "P-3m1", "cell": {"a": 3.838, "c": 19.525}, "sites": [["Sr", "2c", 0, 0, 0.2464], ["Sr", "2d", "1/3", "2/3", 0.0698], ["Sr", "2d", "1/3", "2/3", 0.6138], ["N", "1a", 0, 0, 0], ["N", "2d", "1/3", "2/3", 0.3162], ["Cl", "1b", 0, 0, 0.5], ["F", "2d", "1/3", "2/3", 0.8419]]}}, "values": {"formation_energy_eV_per_atom": -1.938, "energy_above_hull_meV_per_atom": 3, "cohesive_energy_eV_per_atom": 4.29, "band_gap_eV": 2.02, "gap_is_direct": false, "least_direct_gap_eV": 2.16, "density_g_per_cm3": 4.4, "volume_Å3_per_atom": 20.18, "magnetic_order": "none", "dimensions_of_bonding": 3, "is_polar": false, "nearest_neighbours_Å": {"Sr–N": 2.58, "Sr–F": 2.76, "Sr–Cl": 3.11}, "neighbours": {"Sr1 and Sr2": "3 N at 2.59 Å and 3 F at 2.76 to 2.77 Å [SrN₃F₃ octahedron, angles 87 to 95°]", "Sr3": "3 N at 2.58 Å and 3 Cl at 3.11 Å [SrN₃Cl₃ octahedron, angles 75 to 95°]", "N1 and N2": "6 Sr at 2.58 to 2.59 Å", "Cl": "6 Sr at 3.11 Å", "F": "6 Sr (3 at 2.76 and 3 at 2.77 Å)"}, "shortest_distances_of_other_pairs_Å": {"Sr–Sr": 3.49}, "lowest_mixture_of_other_formulas": [{"formula": "Sr2NF", "space_group": "R-3m", "share_of_atoms": 0.667, "formation_energy_eV_per_atom": -2.072, "structure_is_by_analogy": true}, {"formula": "Sr2NCl", "space_group": "R-3m", "share_of_atoms": 0.333, "formation_energy_eV_per_atom": -1.68, "structure_is_from": "the Materials Project"}], "energy_above_that_mixture_meV_per_atom": 3}, "notes_on_the_results": {"notes": ["Through their 3 N and 3 F, Sr1 and Sr2 each share edges with 12 Sr, and corners with 6 Sr (Sr–N/F–Sr 180°). Through its 3 N and 3 Cl, Sr3 shares edges with 12 Sr, and corners with 6 Sr (Sr–N/Cl–Sr 180°).", "The formation energy is relative to fcc Sr (ferromagnetic in r²SCAN, unlike the real metal; the moments lower that metal by about 8 meV per Sr atom), N₂ molecules, Cl₂ molecules and F₂ molecules.", "No moments survive from a start with parallel spins.", "The band gap is indirect, from M to Γ. The least direct gap lies at Γ."]}, "run_times": {"relaxation_and_ground_state": ["The learned potential PET-MAD, first guess at the structure, which DFT may not use (12 atoms): 13 s on 4 vCPUs (AMD EPYC).", "r²SCAN single point, 2 runs (12 atoms): 5 s (36 k-points, spin-polarised) and 5 s (200 k-points) on 4 vCPUs (AMD EPYC 9R45).", "r²SCAN relaxation (12 atoms, 36 k-points, 5 steps): 21 s on 4 vCPUs (Intel Xeon Platinum 8124M).", "r²SCAN single point with band energies, 2 runs (12 atoms, 36 k-points): 8 s (bands at 8 k-points) and 19 s (bands at 38 k-points) on 4 vCPUs (Intel Xeon).", "Together these used 4.7 vCPU-minutes."]}}